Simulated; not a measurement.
{"formula": "Zr3Ni20B6", "space_group": "Fm-3m", "property": "phonon spectrum", "method": {"name": "harmonic phonons by finite displacements in r²SCAN", "program": "The DFT code for the forces and phonopy 4.13 for the interpolation, with our own scripts for the force constants and sums", "known_error": "In our tests on crystals that r²SCAN makes metals without moments, the entropy at 298 K was typically 2% from the measured one and at worst 13% too low (13 crystals), the highest optical frequency at Γ, without any longitudinal shift, typically 4% and at worst 14% (14), and the zone's boundary wasn't tested."}, "notes": ["The force constants are from frozen waves at 3 distinct wavevectors, on a superlattice that is at least 14 Å across.", "The electrons are smeared by 0.15 eV, which weakens any anomaly that comes from the Fermi surface.", "The sums over the modes are given whether or not the crystal survives to each temperature, and leave out anharmonicity, thermal expansion and the electrons' part.", "The k-points can move a metal's low modes far: in our tests a denser mesh raised one by half in one metal, and made a large imaginary one real in another.", "An instability that the Fermi surface causes between the calculated wavevectors could be missed, as could a weak one to a uniform strain.", "The Debye temperature is that of a Debye spectrum with the same mean frequency, and can lie far from the usual one, which rests on the sound waves.", "The dispersion's lines are in the reciprocal axes of the conventional cell, and run from Γ up to the wave that doubles the primitive cell. A point with * is interpolated, which is least sure for the lowest branches, and can make a real mode imaginary."], "values": {"has_imaginary_modes": false, "highest_frequency_cm-1": 533, "optical_frequencies_at_gamma_cm-1": [120, 120, 120, 127, 127, 127, 137, 137, 137, 150, 150, 163, 166, 166, 166, 174, 174, 174, 174, 174, 174, 175, 175, 175, 179, 180, 180, 180, 182, 182, 183, 183, 191, 191, 191, 193, 193, 193, 212, 212, 212, 218, 241, 241, 241, 265, 265, 265, 265, 265, 265, 274, 274, 274, 279, 284, 284, 284, 289, 289, 294, 294, 294, 299, 299, 320, 455, 455, 457, 457, 457, 490, 492, 492, 492, 515, 515, 515, 527, 527, 527, 527, 527, 527], "frequencies_at_zone_boundary_cm-1": {"L": [83, 83, 86, 86, 116, 123, 123, 129, 137, 141, 141, 150, 150, 152, 154, 156, 156, 161, 161, 162, 166, 170, 170, 171, 173, 173, 177, 177, 183, 184, 184, 186, 188, 189, 192, 192, 195, 199, 199, 204, 204, 206, 211, 218, 218, 225, 226, 242, 242, 250, 250, 260, 260, 262, 274, 274, 275, 280, 283, 285, 285, 287, 287, 302, 302, 303, 303, 303, 317, 452, 452, 455, 455, 470, 472, 502, 502, 502, 507, 513, 513, 515, 515, 519, 528, 528, 533], "X": [88, 88, 96, 103, 103, 121, 129, 129, 130, 130, 144, 144, 149, 151, 157, 162, 162, 163, 163, 164, 165, 167, 168, 173, 173, 175, 175, 176, 181, 181, 189, 189, 191, 192, 197, 197, 198, 200, 204, 208, 208, 209, 216, 222, 222, 225, 227, 229, 229, 238, 238, 255, 260, 260, 270, 272, 274, 274, 283, 283, 284, 284, 294, 297, 303, 305, 311, 311, 314, 447, 458, 458, 460, 462, 474, 493, 506, 506, 511, 511, 513, 513, 520, 520, 528, 528, 529]}, "dispersion_cm-1": {"(ζ, 0, 0)": {"ζ = 0": [0, 0, 0, 120, 120, 120, 127, 127, 127, 137, 137, 137, 150, 150, 163, 166, 166, 166, 174, 174, 174, 175, 175, 175, 175, 175, 175, 179, 180, 180, 180, 182, 182, 183, 183, 191, 191, 191, 193, 193, 193, 212, 212, 212, 218, 241, 241, 241, 265, 265, 265, 265, 265, 265, 274, 274, 274, 279, 284, 284, 284, 289, 289, 294, 294, 294, 299, 299, 320, 455, 455, 457, 457, 457, 490, 492, 492, 492, 515, 515, 515, 527, 527, 527, 527, 527, 527], "ζ = 1/2*": [50, 50, 99, 107, 118, 118, 124, 127, 127, 142, 142, 147, 149, 149, 149, 154, 163, 163, 164, 164, 169, 169, 169, 176, 176, 176, 177, 177, 178, 178, 178, 191, 191, 192, 192, 192, 195, 200, 201, 201, 201, 202, 213, 213, 224, 235, 237, 237, 247, 251, 251, 261, 262, 262, 272, 275, 275, 279, 282, 283, 283, 286, 292, 296, 301, 302, 305, 305, 317, 451, 456, 457, 457, 459, 483, 492, 499, 499, 513, 514, 514, 519, 521, 521, 528, 530, 530], "ζ = 1": [88, 88, 96, 103, 103, 121, 129, 129, 130, 130, 144, 144, 149, 151, 157, 162, 162, 163, 163, 164, 165, 167, 168, 173, 173, 175, 175, 176, 181, 181, 189, 189, 191, 192, 197, 197, 198, 200, 204, 208, 208, 209, 216, 222, 222, 225, 227, 229, 229, 238, 238, 255, 260, 260, 270, 272, 274, 274, 283, 283, 284, 284, 294, 297, 303, 305, 311, 311, 314, 447, 458, 458, 460, 462, 474, 493, 506, 506, 511, 511, 513, 513, 520, 520, 528, 528, 529]}, "(ζ, ζ, 0)": {"ζ = 0": [0, 0, 0, 120, 120, 120, 127, 127, 127, 137, 137, 137, 150, 150, 163, 166, 166, 166, 174, 174, 174, 175, 175, 175, 175, 175, 175, 179, 180, 180, 180, 182, 182, 183, 183, 191, 191, 191, 193, 193, 193, 212, 212, 212, 218, 241, 241, 241, 265, 265, 265, 265, 265, 265, 274, 274, 274, 279, 284, 284, 284, 289, 289, 294, 294, 294, 299, 299, 320, 455, 455, 457, 457, 457, 490, 492, 492, 492, 515, 515, 515, 527, 527, 527, 527, 527, 527], "ζ = 1/2*": [67, 73, 102, 104, 115, 119, 120, 131, 134, 138, 139, 144, 145, 151, 154, 156, 160, 165, 166, 167, 167, 167, 171, 172, 172, 174, 174, 175, 180, 183, 186, 187, 190, 190, 191, 193, 198, 199, 201, 204, 204, 207, 216, 217, 224, 225, 233, 234, 239, 241, 251, 260, 260, 261, 274, 274, 275, 279, 283, 283, 285, 287, 287, 299, 300, 303, 305, 308, 316, 452, 452, 456, 458, 464, 477, 499, 499, 502, 510, 513, 515, 516, 517, 518, 527, 530, 531], "ζ = 1": [88, 88, 96, 103, 103, 121, 129, 129, 130, 130, 144, 144, 149, 151, 157, 162, 162, 163, 163, 164, 165, 167, 168, 173, 173, 175, 175, 176, 181, 181, 189, 189, 191, 192, 197, 197, 198, 200, 204, 208, 208, 209, 216, 222, 222, 225, 227, 229, 229, 238, 238, 255, 260, 260, 270, 272, 274, 274, 283, 283, 284, 284, 294, 297, 303, 305, 311, 311, 314, 447, 458, 458, 460, 462, 474, 493, 506, 506, 511, 511, 513, 513, 520, 520, 528, 528, 529]}, "(ζ, ζ, ζ)": {"ζ = 0": [0, 0, 0, 120, 120, 120, 127, 127, 127, 137, 137, 137, 150, 150, 163, 166, 166, 166, 174, 174, 174, 175, 175, 175, 175, 175, 175, 179, 180, 180, 180, 182, 182, 183, 183, 191, 191, 191, 193, 193, 193, 212, 212, 212, 218, 241, 241, 241, 265, 265, 265, 265, 265, 265, 274, 274, 274, 279, 284, 284, 284, 289, 289, 294, 294, 294, 299, 299, 320, 455, 455, 457, 457, 457, 490, 492, 492, 492, 515, 515, 515, 527, 527, 527, 527, 527, 527], "ζ = 1/4*": [44, 44, 84, 112, 112, 120, 124, 124, 128, 141, 141, 143, 150, 150, 158, 158, 159, 164, 164, 164, 167, 172, 172, 173, 175, 175, 178, 178, 179, 181, 184, 184, 189, 189, 189, 190, 195, 195, 200, 200, 201, 201, 213, 213, 222, 233, 241, 241, 242, 258, 258, 262, 262, 264, 274, 274, 275, 280, 283, 283, 283, 289, 289, 299, 299, 301, 301, 301, 318, 454, 454, 456, 456, 461, 484, 495, 496, 496, 512, 514, 514, 521, 521, 521, 528, 528, 532], "ζ = 1/2": [83, 83, 86, 86, 116, 123, 123, 129, 137, 141, 141, 150, 150, 152, 154, 156, 156, 161, 161, 162, 166, 170, 170, 171, 173, 173, 177, 177, 183, 184, 184, 186, 188, 189, 192, 192, 195, 199, 199, 204, 204, 206, 211, 218, 218, 225, 226, 242, 242, 250, 250, 260, 260, 262, 274, 274, 275, 280, 283, 285, 285, 287, 287, 302, 302, 303, 303, 303, 317, 452, 452, 455, 455, 470, 472, 502, 502, 502, 507, 513, 513, 515, 515, 519, 528, 528, 533]}}, "density_of_states": {"bin_width_cm-1": 40, "percent_of_modes": [0, 1, 5, 12, 25, 13, 10, 13, 0, 0, 0, 7, 10, 4]}, "mean_frequency_cm-1": 263, "mean_frequency_by_element_cm-1": {"Zr": 180, "Ni": 211, "B": 478}, "debye_temperature_of_the_mean_frequency_K": 505, "widest_gap_cm-1": 127, "branch_groups": [{"branches": 69, "range_cm-1": [0, 320], "kinetic_energy_percent": {"Ni": 85, "Zr": 13}}, {"branches": 18, "range_cm-1": [447, 533], "kinetic_energy_percent": {"B": 94}}], "zero_point_energy_meV_per_atom": 48.9, "vibrational_free_energy_meV_per_atom": {"50 K": 49, "100 K": 47, "200 K": 36, "298 K": 15, "600 K": -87, "1000 K": -280}, "vibrational_entropy_J_per_K_mol_atoms": {"50 K": 1.1, "100 K": 5.7, "200 K": 15.9, "298 K": 23.9, "600 K": 39.9, "1000 K": 52.4}, "isochoric_heat_capacity_J_per_K_mol_atoms": {"50 K": 3.2, "100 K": 10.7, "200 K": 18.4, "298 K": 21.4, "600 K": 24.0, "1000 K": 24.6}, "isochoric_specific_heat_at_298_K_J_per_g_K": 0.411, "mean_on_site_force_constant_N_per_m": {"Zr": 194, "Ni": 172, "B": 150}, "rms_displacement_along_one_axis_at_298_K_Å": {"Zr": 0.064, "Ni": 0.067, "B": 0.075}, "rms_displacement_along_one_axis_at_0_K_Å": {"Zr": 0.034, "Ni": 0.039, "B": 0.059}}, "structure": {"cell": {"a": 10.599}, "sites": [["Zr", "4a", 0, 0, 0], ["Zr", "8c", 0.25, 0.25, 0.25], ["Ni", "32f", 0.3863, 0.3863, 0.3863], ["Ni", "48h", 0, 0.1725, 0.1725], ["B", "24e", 0.2669, 0, 0]], "relaxed_in": "r²SCAN", "starting_structure": "a calculated one from the Materials Project"}, "ground_state": {"method": "r²SCAN", "program": "dft", "energy_above_hull_meV_per_atom": 0, "magnetic_order": "none"}, "notes_on_the_results": {"notes": ["The zone's boundary is listed only where a wave doubles the cell. The softest mode there has 72% of its kinetic energy on Ni and 26% on Zr, and moves the atoms mostly across the wavevector."]}, "run_times": {"this_property": ["r²SCAN single point, 26 runs: from 30 s (29 atoms, 8×8×8 k-mesh) to 31 min (58 atoms, 256 k-points) on 16 vCPUs, summing to 4.9 h.", "phonopy, phonon spectrum and thermal properties from given force constants (29 atoms): 4 s on 4 vCPUs (Intel Xeon).", "phonopy, phonon density of states from given force constants (29 atoms): 2 s on 4 vCPUs (Intel Xeon).", "phonopy, phonon dispersion from given force constants (29 atoms): 2 s on 4 vCPUs (Intel Xeon).", "Together these used 78 vCPU-hours."]}}